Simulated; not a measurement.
{"formula": "CsNa2SbBr6", "space_group": "R3", "property": "Mössbauer parameters", "of": {"nucleus": "121Sb"}, "method": {"name": "r²SCAN+rVV10", "program": "dft", "known_error": "In our tests its isomer shifts missed 16 measured ones by 0.5 mm/s on average, and its quadrupole couplings missed 83 measured ones of various elements, three of them Sb's, by 10% in the median."}, "notes": ["The parameters are for atoms at rest. Velocities are for the γ ray of 37.13 keV. The coupling is eQVzz, for the ground level's tabulated quadrupole moment Q of −543 mb (Stone, IAEA, INDC(NDS)-0833, 2021).", "The isomer shift is against InSb, from the density at the nucleus by a straight line that is fitted to the measured shifts of 16 sites. In our tests that line put InSb itself at +0.47 mm/s, and not at zero. How well it ranks similar crystals hasn't been tested.", "Spin–orbit coupling is left out, which can move the gradients at and beside Sb. In our tests it moved some heavy elements' by next to nothing, and Bi's in Bi₂Se₃ by over half.", "The remaining notes are on the crystal's structure and ground state.", "The gap of a halide in r²SCAN+rVV10 is typically 25 to 35% too narrow, by our tests.", "With spin–orbit coupling a gap in r²SCAN+rVV10 is usually too narrow, so it needn't be nearer the real one than the gap without."], "values": {"sites": {"Sb": {"isomer_shift_mm_per_s": -9.49, "quadrupole_coupling_mm_per_s": 1.19, "Vzz_1e21_V_per_m2": -2.71, "asymmetry": 0, "Vzz_axis": "along c"}}}, "structure": {"cell": {"a": 7.545, "c": 20.467}, "sites": [["Cs", "3a", 0, 0, 0], ["Na", "3a", 0, 0, 0.2107], ["Na", "3a", 0, 0, 0.7391], ["Sb", "3a", 0, 0, 0.5473], ["Br", "9b", 0.0025, 0.3305, 0.4735], ["Br", "9b", 0.1254, 0.7797, 0.3005]], "relaxed_in": "r²SCAN+rVV10", "starting_structure": "a calculated one from the Alexandria database"}, "ground_state": {"method": "r²SCAN+rVV10", "program": "dft", "energy_above_hull_meV_per_atom": 59, "magnetic_order": "none"}, "notes_on_the_results": {"notes": ["By Löwdin's projections, Sb's valence shell holds 1.96 s and 2.10 p electrons, of which the p orbital along the axis of Vzz holds 0.71 electrons, and the two across it 0.69 each on average. These counts move charge from anions to cations, so they compare only between sites with like neighbours, and to about 0.03 electron. In our tests an imbalance of under 0.2 electron followed the gradient poorly. In a few test crystals an s electron was worth about −19 mm/s of shift, and a p electron +1."]}, "run_times": {"this_property": ["r²SCAN+rVV10 single point with electric field gradients (10 atoms, 5×5×5 k-mesh): 42 s on 4 vCPUs (Intel Xeon).", "r²SCAN+rVV10 single point (10 atoms, 5×5×5 k-mesh): 58 s on 4 vCPUs (Intel Xeon).", "Together these used 6.7 vCPU-minutes."]}}